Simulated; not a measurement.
{"formula": "Pr2Co2Al", "space_group": "Immm", "property": "phonon-limited electrical resistivity", "method": {"name": "An attempt at harmonic phonons and their coupling to the electrons by linear response in r²SCAN, without spin–orbit coupling, and then at the Boltzmann equation, whose result our own script scales to the converged plasma energy", "program": "our DFT code", "known_error": "In our tests it gave 0.35 to 1.6 times the measured resistivities of 37 compounds, and typically 0.85 times, but no crystal in those tests has 4f moments."}, "notes": ["Our DFT code relaxed the crystal again in r²SCAN, where its volume is 4.3% smaller, its cell's proportions change by 12% and its atoms move by up to 0.11 Å. Linear response gave its harmonic phonons and their coupling to the electrons, on a mesh that stands for a supercell 12 Å wide. The electrons' smearing of 0.4 eV, with which the phonons were calculated, can hide a weak charge-density wave. For the sums over the Fermi surface, the phonons and their coupling were interpolated onto a much denser mesh.", "Spin fluctuations are left out, and if they are strong here they would add to the resistivity. The 4f moments of Pr, which would scatter the carriers too, are left out.", "The remaining notes are on the crystal's structure and ground state.", "Pr is calculated as trivalent, with its 4f electrons held in the core, so their moment and levels are left out. Its PAW file is pslibrary's, regenerated with an added f projector that was set by agreement with VASP.", "r²SCAN puts the magnetic metals Cr, Fe and Co too low in energy beside many of their compounds, so one that has been made can seem unstable, most of all where that element is among its competing phases.", "r²SCAN can give a metal moments that are too large, or that the real one lacks, and can choose the wrong order."], "caution": "Some of these results are doubtful; see the notes after them.", "structure": {"cell": {"a": 4.304, "b": 5.159, "c": 9.452}, "sites": [["Pr", "4i", 0, 0, 0.3082], ["Co", "4g", 0, 0.2659, 0], ["Al", "2b", 0, 0.5, 0.5]], "relaxed_in": "r²SCAN", "starting_structure": "a measured one from the Crystallography Open Database"}, "values": {"resistivity_300K_microohm_cm": null}, "ground_state": {"method": "r²SCAN", "program": "our DFT code", "energy_above_hull_meV_per_atom": 99, "magnetic_order_without_4f_moments": "ferromagnetic"}, "notes_on_the_results": {"notes": ["No value is given. The ground state has moments, which a run in PBEsol didn't keep, and this calculation is of the crystal without them.", "The run's numbers follow all the same. They may be far off.", "By the Boltzmann equation, phonons give a perfect crystal 84.3 μΩ cm at 300 K, as the inverse of its mean conductivity. It is 62.0 along a, 94.4 along b and 113 along c.", "Carriers, in r²SCAN: a plasma energy of 3.04 eV, 0.82 states per eV per atom at the Fermi level, and a root mean square speed of 0.30 × 10⁶ m/s. The plasma energy is a root mean square over directions. It is 3.38 along a, 3.06 along b and 2.64 along c.", "Scattering: λ = 0.69, and λ_tr = 0.67 with each collision counted by how much it turns the current. Half of λ_tr comes from phonons under 12.0 meV. The lifetime, by Drude's formula, is 6.27 fs.", "In μΩ cm, the resistivity is 1207 λ_tr over the square of the plasma energy in eV, times 0.98 for how fully 300 K excites the phonons, and times 0.99 for the rest: the current favours the states that scatter least, and the bands change within kT of the Fermi level. With only the temperature and the phonons' excitation changed, as in Ziman's formula, it rises by 0.350% per K at 300 K, and falls to 16.1 μΩ cm at 77 K, where that formula errs high. Half of the resistivity at 77 K comes from phonons under 11.1 meV.", "The mean free path, weighted by the current, is 2.61 nm. That is so short that a real crystal's resistivity would begin to saturate, below this value. A square wire 8 nm wide along a, the best of three directions at right angles, would have 73.9 μΩ cm, if its walls scatter every electron diffusely. Wires in other directions may differ: in our two tests on cubic metals, they gave up to 7% more in NiAl, and about twice as much in ReO₃.", "By Drude's formula, the resistivity is scaled from the plasma energy on the Fermi surface's mesh to the converged one. The mean free path isn't scaled, and its change with the mesh isn't given. With an eighth of the points on the mesh for the Fermi surface, the resistivity comes out within 1%, and the wire's differs by under 1%. The full mesh's density of states is within 3% of the converged one. The phonons' own mesh wasn't refined. At q = (0, 0.5, 0.5) and q = (0.5, 0, 0.5) in the reciprocal axes of the cell that is given, where a distortion would double the primitive cell, the phonons are merely interpolated, so an instability there could be missed.", "The remaining notes are on the crystal's structure and ground state.", "Its cell's c ends 8% longer than in the measured structure from which it began, which is beyond the usual error."]}, "run_times": {"this_property": ["Our DFT code, r²SCAN single point, 2 runs (5 atoms): 10 s (96 k-points) and 24 s (864 k-points) on 4 vCPUs (Intel Xeon).", "Our DFT code, r²SCAN relaxation, 2 runs (5 atoms, 432 k-points): 19 s (2 steps) and 44 s (8 steps) on 4 vCPUs (Intel Xeon).", "Our DFT code, r²SCAN DFPT electron–phonon coupling with its ground state, Boltzmann resistivity and Eliashberg equations (5 atoms, 432 k-points, 16-point q-mesh, 8,192-point fine k- and q-mesh): 99 min on 60 vCPUs (Intel Xeon).", "Together these used 99 vCPU-hours."]}}